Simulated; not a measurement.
{"formula": "SrMgCuGa2", "space_group": "Imm2", "property": "electric field gradients and quadrupole couplings", "method": {"name": "r²SCAN", "program": "dft", "known_error": "In our tests on 74 crystals, 83 quadrupole couplings of various elements lay typically 10% from the measured ones, and within 25% four times in five, though small ones can be far off."}, "notes": ["The gradients are for atoms at rest. Vzz is the tensor's principal value of largest size. A coupling is the size of eQVzz/h, for the isotope's tabulated quadrupole moment Q (Stone, IAEA, INDC(NDS)-0833, 2021). A site's number counts its element's sites in the structure's order."], "caution": "Some of these results are doubtful; see the notes after them.", "structure": {"cell": {"a": 4.324, "b": 4.382, "c": 11.047}, "sites": [["Sr", "2a", 0, 0, 0], ["Mg", "2b", 0, 0.5, 0.2478], ["Cu", "2a", 0, 0, 0.6161], ["Ga", "2a", 0, 0, 0.3932], ["Ga", "2b", 0, 0.5, 0.7443]], "relaxed_in": "r²SCAN", "starting_structure": "a calculated one from the Alexandria database"}, "values": {"sites": {"Sr": {"Vzz_1e21_V_per_m2": 3.85, "asymmetry": 0.27, "isotope": "87Sr", "quadrupole_coupling_size_MHz": 28.4, "highest_NQR_line_MHz": 4.7}, "Mg": {"Vzz_1e21_V_per_m2": -0.26, "asymmetry": 0.42, "isotope": "25Mg", "quadrupole_coupling_size_MHz": 1.26, "highest_NQR_line_MHz": 0.367}, "Cu": {"Vzz_1e21_V_per_m2": 3.2, "asymmetry": 0.18, "Vzz_axis": "along a", "isotope": "63Cu", "quadrupole_coupling_size_MHz": 17.0, "highest_NQR_line_MHz": 8.56}, "Ga1": {"Vzz_1e21_V_per_m2": -0.86, "asymmetry": 0.52, "isotope": "69Ga", "quadrupole_coupling_size_MHz": 3.54, "highest_NQR_line_MHz": 1.85}, "Ga2": {"Vzz_1e21_V_per_m2": -0.42, "asymmetry": 0.37, "isotope": "69Ga", "quadrupole_coupling_size_MHz": 1.76, "highest_NQR_line_MHz": 0.897}}}, "ground_state": {"method": "r²SCAN", "program": "dft", "energy_above_hull_meV_per_atom": 78, "magnetic_order": "none"}, "notes_on_the_results": {"notes": ["By Löwdin's projections, Cu's d orbitals hold 9.76 electrons, and dxy + dx²−y² − (dxz + dyz)/2 − dz² is −0.03, with z along the axis of Vzz. These counts move charge from anions to cations, so they compare only between sites with like neighbours, and to about 0.03 electron. A positive imbalance makes Vzz more positive, but uneven p orbitals, which aren't counted, often outweigh it.", "At Sr, Mg, Ga1 and Ga2, a coarser mesh of k-points may change the gradient by up to a quarter, or by 0.04 × 10²¹ V/m² where it is small."]}, "run_times": {"this_property": ["r²SCAN single point with electric field gradients (5 atoms, 3,840 k-points): 25 s on 16 vCPUs (AMD EPYC).", "r²SCAN single point with electric field gradients (5 atoms, 1,920 k-points): 48 s on 4 vCPUs (AMD EPYC).", "r²SCAN single point (5 atoms, 864 k-points): 36 s on 4 vCPUs (AMD EPYC).", "Together these used 12 vCPU-minutes."]}}